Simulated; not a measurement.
{"formula": "Li2SO4", "space_group": "P2_1/c", "property": "Bader charges", "method": {"name": "r²SCAN, with Bader's analysis of the density", "program": "our DFT code", "known_error": "In our tests on over 100 crystals, our DFT code's and VASP's mean charges of an element differed by 0.01 e in the median, and by about 0.3 e at most, in perchlorates, where our DFT code's match a calculation with all the electrons."}, "notes": ["A Bader charge is not an oxidation state: in a salt it's usually smaller, and in an alloy it also counts how the atoms share the space.", "Our own script averages the atoms' charges, and gives any maximum of the density on a bond between two like atoms of a non-metal or metalloid to those atoms.", "The remaining notes are on the crystal's structure and ground state.", "The gap in r²SCAN is typically 20 to 30% too narrow, by our tests."], "caution": "The crystal's structure or ground state is in some doubt; see the notes after the results.", "structure": {"cell": {"a": 8.441, "b": 4.949, "c": 8.208, "beta": 107.82}, "sites": [["Li", "4e", 0.1199, 0.0708, 0.2998], ["Li", "4e", 0.3713, 0.0762, 0.0621], ["S", "4e", 0.248, 0.5649, 0.1866], ["O", "4e", 0.1003, 0.0521, 0.7224], ["O", "4e", 0.2247, 0.6409, 0.6577], ["O", "4e", 0.2718, 0.0646, 0.5335], ["O", "4e", 0.3948, 0.5089, 0.3361]], "relaxed_in": "r²SCAN", "starting_structure": "a measured one from the Crystallography Open Database"}, "values": {"mean_charges_e": {"Li": 0.91, "S": 4.11, "O": -1.48}, "mean_basin_volumes_Å3": {"Li": 3.1, "S": 3.4, "O": 17.7}}, "ground_state": {"method": "r²SCAN", "program": "our DFT code", "energy_above_hull_meV_per_atom": 0, "magnetic_order": "none"}, "notes_on_the_results": {"notes": ["The remaining notes are on the crystal's structure and ground state.", "Only estimates put some other structures of this formula higher, so one may still be lower. They rest partly on a stored DFT result in our DFT code's r²SCAN+rVV10, shifted by a fit to the scale of our DFT code's r²SCAN, and partly on a structure that a learned potential relaxed, and DFT didn't."]}, "run_times": {"this_property": ["Our DFT code, r²SCAN single point with Bader charges (28 atoms, 120 k-points): 15 s on 16 vCPUs (AMD EPYC)."]}}